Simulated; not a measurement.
{"formula": "LaMn4Se8", "space_group": "R-3m", "property": "plasma frequency and Fermi velocity", "method": {"name": "r²SCAN+rVV10", "program": "The DFT code and BoltzTraP2 26.3.1", "known_error": "In our tests on 28 metals, its plasma frequencies missed the measured ones by 13% in the median and were mostly too high, most of all in the magnets Fe and FeSn, at 1.7 and 2.6 times the measured."}, "notes": ["BoltzTraP2 interpolated the bands from 198 irreducible k-points. The sums over the Fermi surface are at 300 K, without spin–orbit coupling. The plasma frequency is Drude's, unscreened. All electrons are taken to have one mean free path λ, which isn't calculated. Correlations that make electrons heavier are left out.", "These are the figures of the magnetic order that is given, and can change much with that order.", "The remaining notes are on the crystal's structure and ground state.", "Without a U, r²SCAN+rVV10 can turn an insulating sulfide or selenide with moments into a metal, as r²SCAN did GaV₄S₈ in our tests, though most such metals had no gap in HSE06 either.", "r²SCAN+rVV10 can give a metal moments that are too large, or that the real one lacks, and can choose the wrong order."], "caution": "The crystal's structure or ground state is in some doubt; see the notes after the results.", "structure": {"cell": {"a": 7.375, "c": 21.023}, "sites": [["La", "3a", 0, 0, 0], ["Mn", "3b", 0, 0, 0.5], ["Mn", "9d", 0.5, 0, 0.5], ["Se", "6c", 0, 0, 0.2319], ["Se", "18h", 0.1662, 0.8338, 0.0984]], "relaxed_in": "r²SCAN+rVV10", "starting_structure": "a calculated one from the Alexandria database"}, "values": {"plasma_frequency_eV": 2.14, "rms_fermi_velocity_1e5_m_per_s": 2.83, "resistivity_times_mean_free_path_1e-16_ohm_m2": 33.5, "lowest_plasma_frequency_eV": 1.59, "highest_plasma_frequency_eV": 2.37, "resistivity_times_mean_free_path_along_best_axis_1e-16_ohm_m2": 28.3, "resistivity_times_mean_free_path_along_worst_axis_1e-16_ohm_m2": 53.5, "spin_polarisation_of_current_percent": 100}, "ground_state": {"method": "r²SCAN+rVV10", "program": "dft", "energy_above_hull_meV_per_atom": 110, "magnetic_order": "ferromagnetic", "kind_of_order_is_decided_in_this_method": false}, "notes_on_the_results": {"notes": ["The plasma frequency is 2.37 eV in the ab plane and 1.59 along c, with a root mean square of 2.14.", "The resistivity times λ is 28.3 × 10⁻¹⁶ Ω m² in the ab plane and 53.5 along c, with a harmonic mean of 33.5.", "The mean plasma frequency is 2.14 eV for the majority spin and 0.00 eV for the minority spin, which add in squares. In these sums the two spins have 0.55 and 0.00 states per eV and atom. With one relaxation time, the current's spin polarisation is 100%, in favour of the majority spin.", "The remaining notes are on the crystal's structure and ground state.", "The magnetic order is undecided, since the lowest states are too close to rank with confidence.", "The Mn ions lie on a symmetry axis and, by a rough count from the net moment, may have their d level partly filled, and no run started from a Jahn–Teller distortion that alternates from ion to ion. So r²SCAN+rVV10 could have missed a gap that needs such a distortion, or an order of the orbitals or charges."]}, "run_times": {"this_property": ["r²SCAN+rVV10 single point with band energies, 5 runs (13 atoms, 400 k-points, spin-polarised): from 27 s (bands at 32 k-points) to 61 s (bands at 320 k-points) on 16 vCPUs, summing to 3.7 min.", "BoltzTraP2, band interpolation and Boltzmann transport, 3 runs (13 atoms, 12 bands): from 3 s (32 irreducible k-points) to 3 s (198 irreducible k-points) on 4 vCPUs (AMD EPYC), summing to 9 s.", "Together these used 60 vCPU-minutes."]}}